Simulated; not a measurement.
{"formula": "Sr3DyRhO6", "space_group": "R-3c", "property": "effective masses", "method": {"name": "r²SCAN without spin–orbit coupling or phonons, as the bare bands' conductivity masses, averaged over each edge's carriers at 300 K", "program": "Our DFT code and BoltzTraP2 26.3.1"}, "notes": ["A carrier's mass is the harmonic mean over directions.", "The distance to the next band is the least at one k-point, among the states within 0.1 eV of the edge.", "Real 4f levels, which are left out, can lie within the gap, and then take the place of a band edge.", "Coordinates of k are in the reciprocal axes of the conventional cell.", "The remaining notes are on the crystal's structure and ground state.", "Dy is calculated as trivalent, with its 4f electrons held in the core, so their moment and levels are left out. Its PAW file is pslibrary's, regenerated with an added f projector that was set by agreement with VASP.", "The gap in r²SCAN is usually too narrow, but the 4f levels that are left out, above all Pr's and Tb's, can really lie inside a wide gap, and make the real one narrower still."], "caution": "Some of these results are doubtful; see the notes after them.", "values": {"electron_mass_mₑ": 5.1, "electron_masses_by_direction_mₑ": {"in the ab plane": 6.0, "along c": 3.9}, "electron_density_of_states_mass_mₑ": 13, "effective_density_of_conduction_states_at_300_K_per_cm3": 1.2e+21, "conduction_bottom_at": "near k = (0.48, 0.05, 0.25)", "distance_to_the_next_conduction_band_eV": 0.0, "hole_mass_mₑ": 5.0, "hole_masses_by_direction_mₑ": {"in the ab plane": 4.7, "along c": 5.5}, "hole_density_of_states_mass_mₑ": 9.6, "effective_density_of_valence_states_at_300_K_per_cm3": 7.4e+20, "valence_top_at": "zone-boundary point k = (0.5, 0.5, 0)", "distance_to_the_next_valence_band_eV": 0.0}, "structure": {"cell": {"a": 9.777, "c": 11.318}, "sites": [["Sr", "18e", 0.3695, 0, 0.25], ["Dy", "6a", 0, 0, 0.25], ["Rh", "6b", 0, 0, 0], ["O", "36f", 0.0224, 0.1789, 0.3876]], "relaxed_in": "r²SCAN", "starting_structure": "a calculated one from the Materials Project"}, "ground_state": {"method": "r²SCAN", "program": "our DFT code", "energy_above_hull_meV_per_atom": 0, "magnetic_order_without_4f_moments": "none"}, "notes_on_the_results": {"notes": ["HSE06 puts the valence top at Γ, so the holes' masses may differ from these."], "on_the_method": {"known_error": "We have no test on bands as narrow as its electrons' and holes', whose masses depend strongly on the functional, and whose real carriers often hop as small polarons."}}, "run_times": {"this_property": ["Our DFT code, r²SCAN single point with band energies, 2 runs (22 atoms, 32 k-points): 11 s (bands at 1 k-point) and 17 s (bands at 28 k-points) on 4 vCPUs (AMD EPYC).", "Our DFT code, r²SCAN single point with band energies, 4 runs (22 atoms, 32 k-points): from 20 s (bands at 256 k-points) to 43 s (bands at 320 k-points) on 16 vCPUs (AMD EPYC), summing to 2.1 min.", "BoltzTraP2, band interpolation and Boltzmann transport (22 atoms, 10 bands, 424 irreducible k-points): 8 s on 4 vCPUs (AMD EPYC).", "Together these used 36 vCPU-minutes."]}}